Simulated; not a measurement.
{"series": "RhH(PF3)*, on the clean faces of conductors", "what_changes": "the face", "about": "These values are gathered from the members' own records, and the series may have further members that aren't given here. A pair of members is compared in the methods that have both. The methods disagree on it if two put it in opposite orders, each by more than any stated margin, and it's otherwise too close to tell if one is within that margin. Signs are counted likewise. A percentage is null where the mean size is within the margin. Agreement between methods doesn't show that they're right.", "quantities": [{"quantity": "the energy of Rh(solid) + 3 HF(g) + PH3(g) → RhH(PF3)* + 2.5 H2(g), in eV", "methods_and_checks": ["Plane-wave PAW DFT. rev-vdW-DF2 made the structures and vibrations, from starts that learned potentials proposed, and r²SCAN+rVV10, optB88-vdW and RPBE are single points on those structures. optB88-vdW is close kin to rev-vdW-DF2, so their agreement shows little, and RPBE has no dispersion, so it binds large fragments too weakly. A star marks what is adsorbed. Each fragment is alone in its cell on a clean face, where a film that grows is crowded and rough. Energies are electronic, with no zero-point energy unless they say so. Against 9 binding energies of H, O and small molecules on Ru, Rh and Ir, derived from measurements, the mean absolute error was 0.33 eV (29% of the mean size) in rev-vdW-DF2, 0.49 (43%) in r²SCAN+rVV10, 0.33 (29%) in optB88-vdW and 0.29 (25%) in RPBE. In rev-vdW-DF2, all of them were too strong. RPBE's error is mostly that of NH₃ and two alkanes, which it binds too weakly or not at all. In rev-vdW-DF2, 7 differences between them of over 0.2 eV (0.61 on average) were 25% off, and 100% had the right sign. So rev-vdW-DF2 missed our pass mark (0.2 eV and 25%, with differences under 50% off and 85% right in sign). Trends between faces are barely tested. No measured case had a halogen, a precursor or a large ligand, or was on Mo or a compound. In all 26 whole reactions that were checked against tabulated enthalpies (of metal halides, carbonyls and RuO₄), all four methods put the way from the gaseous precursor to the film too far uphill, by a mean 1.6 to 1.9 eV a molecule (47% to 57% of the mean size). Their spread doesn't show this error, and how it's shared among the steps is unknown."], "members": [{"member": "MnP-type RhSi(011)", "rev-vdW-DF2": -3.03, "r²SCAN+rVV10": -3.42, "optB88-vdW": -3.17, "RPBE": -2.18}, {"member": "Rh(111)", "note": "It has a ligand that touches its Rh only by another atom than the usual P, which is 3.36 Å away.", "rev-vdW-DF2": -2.29, "r²SCAN+rVV10": -2.87, "optB88-vdW": -2.47, "RPBE": -1.26}, {"member": "RhAl(110)", "rev-vdW-DF2": -2.9, "r²SCAN+rVV10": -3.31, "optB88-vdW": -3.08, "RPBE": -2.08}], "agreement": {"margin": 0.05, "all methods but RPBE": {"on_each_member's_sign": {"agree": 3, "disagree": 0}, "on_each_pair's_order": {"agree": 3, "disagree": 0}}, "all methods": {"on_each_member's_sign": {"agree": 3, "disagree": 0}, "on_each_pair's_order": {"agree": 3, "disagree": 0}}, "r²SCAN+rVV10 against rev-vdW-DF2": {"on_each_member's_sign": {"agree": 3, "disagree": 0}, "on_each_pair's_order": {"agree": 3, "disagree": 0}, "mean_difference": -0.46, "mean_absolute_difference_as_percent_of_the_mean_size": 16.8, "mean_absolute_difference_in_changes_between_members_as_percent_of_their_mean_size": 25.7}, "optB88-vdW against rev-vdW-DF2": {"on_each_member's_sign": {"agree": 3, "disagree": 0}, "on_each_pair's_order": {"agree": 3, "disagree": 0}, "mean_difference": -0.167, "mean_absolute_difference_as_percent_of_the_mean_size": 6.1, "mean_absolute_difference_in_changes_between_members_as_percent_of_their_mean_size": 5.4}, "RPBE against rev-vdW-DF2": {"on_each_member's_sign": {"agree": 3, "disagree": 0}, "on_each_pair's_order": {"agree": 3, "disagree": 0}, "mean_difference": 0.9, "mean_absolute_difference_as_percent_of_the_mean_size": 32.8, "mean_absolute_difference_in_changes_between_members_as_percent_of_their_mean_size": 28.4}}}]}